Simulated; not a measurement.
{"formula": "Ti3Au4Al2", "space_group": "P-3m1", "property": "magnetic ground state among collinear orders", "method": {"name": "r²SCAN", "program": "dft", "known_error": "On metals with no moment on V to Ni or in an f shell in our tests, it told rightly whether a magnet has a net moment or is an antiferromagnet in 4 of 7, gave moments to 7 of 18 that have no magnetic order, and made weak magnets' moments several times too large. Its competing phases and elements may have used any of our builds. Put on one zero, their energies agreed within 0.13 meV per atom in nine of ten, but about one magnetic run in fifty ended in another state."}, "notes": ["The moments are spins alone, and a site's is that within a sphere whose radius is about 0.4 of its atom's shortest bond.", "A label such as Ti1 counts that element's sites, in the structure's order.", "The values with spin–orbit coupling rest on a further run, with no atom moved and the spins started along c. All the others leave it out.", "r²SCAN can give a metal moments that are too large, or that the real one lacks, and can choose the wrong order."], "caution": "Some of these results are doubtful; see the notes after them.", "values": {"magnetic_order": "ferromagnetic", "kind_of_order_is_decided_in_this_method": true, "net_moment_μB_per_formula_unit": 1.96, "magnetisation_T": 0.15, "site_moments_μB": {"Ti1": -0.12, "Ti2": 0.83, "Au1": 0.04}, "spin_polarisation_at_fermi_level_percent": -16, "with_spin_orbit": {"sizes_of_spin_moments_μB": {"Ti": {"from": 0.08, "to": 0.83}}, "net_spin_moment_μB_per_formula_unit": 2.0}, "without_it_on_the_same_k_points": {"sizes_of_spin_moments_μB": {"Ti": {"from": 0.1, "to": 0.84}}, "net_spin_moment_μB_per_formula_unit": 2.0}, "list_of_orders": [{"order": "parallel spins", "energy_meV_per_magnetic_atom": 0}, {"order": "spins opposed in none of the Ti2–Ti2 pairs at 2.86 Å and all at 7.72 Å", "energy_meV_per_magnetic_atom": 6.6}, {"order": "spins opposed in 1/6 of the Ti2–Ti2 pairs at 2.86 Å and 5/6 at 7.72 Å", "energy_meV_per_magnetic_atom": 23}, {"order": "spins opposed in 1/3 of the Ti2–Ti2 pairs at 2.86 Å and 2/3 at 7.72 Å", "energy_meV_per_magnetic_atom": 45}]}, "structure": {"cell": {"a": 4.523, "c": 8.435}, "sites": [["Ti", "1a", 0, 0, 0], ["Ti", "2d", "1/3", "2/3", 0.4309], ["Au", "2c", 0, 0, 0.3325], ["Au", "2d", "1/3", "2/3", 0.0963], ["Al", "2d", "1/3", "2/3", 0.7697]], "relaxed_in": "r²SCAN", "starting_structure": "a calculated one from the Alexandria database"}, "ground_state": {"method": "r²SCAN", "program": "dft", "energy_above_hull_meV_per_atom": 85}, "notes_on_the_results": {"notes": ["By their coarse meshes of k-points, the list's energies can be several meV off.", "The polarisation is averaged over about 0.1 eV, and is negative since it favours the minority spin.", "This is the lowest state found from ten collinear starts. The list's distances and energies, per magnetic atom, are from rougher runs with fewer k-points, on the structure relaxed from parallel spins. With the full k-points, and relaxed only where that promised a gain, the best other state lies 5.7 meV per magnetic atom higher. The list leaves out further states, from +53 up. The atoms that count as magnetic here are 2/3 of the Ti."]}}